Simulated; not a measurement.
{"formula": "Mg5Te4S", "space_group": "I-4m2", "property": "Seebeck coefficient against doping and temperature", "of": {"carriers": "holes"}, "method": {"name": "Boltzmann equation at a constant relaxation time, on HSE06's bands with spin–orbit coupling, as our own script fitted them to its levels and r²SCAN's", "program": "The DFT code and BoltzTraP2 26.3.1", "known_error": "In our only tests with gaps over 1 eV in r²SCAN, on three oxides and TiCoSb, whose gaps reach 2.2 eV, it fell short of all 14 measured coefficients, typically by a third. Our checks add no k-points between the lines that a note describes, so a value can occasionally be off by several times what they show, above all where many bands cross near an edge, as in a supercell."}, "notes": ["Each mass is that of one parabolic band with as many holes and the same conductivity or Seebeck coefficient.", "The values without an axis are for grains of all orientations side by side.", "While one sign of carrier conducts, the coefficient depends on how the relaxation time changes with energy, and not on its length. The second set of values has scattering in proportion to the density of states, which in doped crystals missed measurements by more, nearly always falling short, and sometimes had the wrong sign.", "Doping only moves the Fermi level in the static crystal's bands, which is crude at 10²¹ per cm³. Phonon drag and polarons are left out, and whether the crystal can be so doped or so heated isn't calculated.", "The remaining notes are on the crystal's structure and ground state.", "The gap in r²SCAN+rVV10 is typically 20 to 30% too narrow, by our tests.", "With spin–orbit coupling a gap in r²SCAN+rVV10 is usually too narrow, so it needn't be nearer the real one than the gap without."], "caution": "Some of these results are doubtful; see the notes after them.", "values": {"net_doping_per_cm3": [1e+18, 1e+19, 1e+20, 1e+21], "seebeck_coefficient_microvolt_per_K": {"300 K": [470, 280, 136, 54], "600 K": [616, 420, 240, 103], "900 K": [695, 497, 306, 144]}, "seebeck_coefficient_with_scattering_by_density_of_states_microvolt_per_K": {"300 K": [378, 187, 55, 18], "600 K": [507, 312, 142, 48], "900 K": [588, 392, 207, 75]}, "seebeck_coefficient_by_axis_microvolt_per_K": {"a": {"300 K": [475, 285, 140, 52], "600 K": [618, 421, 240, 101], "900 K": [694, 497, 306, 144]}, "c": {"300 K": [424, 230, 77, 79], "600 K": [594, 400, 242, 124], "900 K": [702, 505, 320, 149]}}, "conductivity_over_relaxation_time_1e18_per_ohm_m_s": {"300 K": [0.03, 0.28, 2.2, 19], "600 K": [0.022, 0.22, 2.0, 18], "900 K": [0.019, 0.19, 1.9, 17]}, "conductivity_over_relaxation_time_by_axis_1e18_per_ohm_m_s": {"a": {"300 K": [0.041, 0.39, 3.1, 26], "600 K": [0.031, 0.3, 2.9, 25], "900 K": [0.027, 0.27, 2.6, 24]}, "c": {"300 K": [0.0082, 0.075, 0.37, 4.0], "600 K": [0.0042, 0.041, 0.35, 3.9], "900 K": [0.0037, 0.036, 0.35, 3.6]}}, "fermi_level_below_the_valence_band_top_eV": {"300 K": [-0.07, -0.01, 0.07, 0.25], "600 K": [-0.23, -0.11, 0.03, 0.23], "900 K": [-0.41, -0.23, -0.04, 0.21]}, "conductivity_mass_in_electron_masses": {"300 K": [0.94, 0.99, 1.3, 1.5], "600 K": [1.3, 1.3, 1.4, 1.6], "900 K": [1.5, 1.5, 1.5, 1.6]}, "seebeck_mass_in_electron_masses": {"300 K": [0.83, 0.87, 1.2, 1.8], "600 K": [1.3, 1.3, 1.5, 1.9], "900 K": [1.6, 1.6, 1.7, 1.9]}, "highest_power_factor_over_relaxation_time_1e10_W_per_m_K2_s": {"300 K": 6.1, "600 K": 19, "900 K": 35}, "doping_at_that_power_factor_per_cm3": {"300 K": 5e+20, "600 K": 9e+20, "900 K": 1e+21}, "seebeck_coefficient_at_that_power_factor_microvolt_per_K": {"300 K": 77, "600 K": 111, "900 K": 144}, "with_a_coefficient_of_at_least_100_microvolt_per_K": {"highest_power_factor_over_relaxation_time_1e10_W_per_m_K2_s": {"300 K": 5.4}, "doping_at_that_power_factor_per_cm3": {"300 K": 3e+20}, "seebeck_coefficient_at_that_power_factor_microvolt_per_K": {"300 K": 100}}, "gap_of_these_bands_eV": 2.78}, "structure": {"cell": {"a": 4.467, "c": 30.93}, "sites": [["Mg", "2a", 0, 0, 0], ["Mg", "4e", 0, 0, 0.2126], ["Mg", "4e", 0, 0, 0.3932], ["Te", "4f", 0, 0.5, 0.0534], ["Te", "4f", 0, 0.5, 0.6599], ["S", "2c", 0, 0.5, 0.25]], "relaxed_in": "r²SCAN+rVV10", "starting_structure": "a calculated one, made by putting other elements into a structure from the Materials Project or the Crystallography Open Database and relaxing it with the learned potential PET-OMat"}, "ground_state": {"method": "r²SCAN+rVV10", "program": "dft", "energy_above_hull_meV_per_atom": 38, "magnetic_order": "none"}, "notes_on_the_results": {"notes": ["The bands are r²SCAN's, corrected by a fit to HSE06's own levels at 36 k-points. Near the edges the fit misses a point that is left out of it by about 1 meV, on average.", "The bands have a gap of 2.78 eV, against a gap of 2.58 eV in r²SCAN with spin–orbit coupling.", "The sums count the calculated bands' states within 1.2 eV of the band edges, with BoltzTraP2's limit on the Fermi function's argument (fd._FD_XMAX) set to 60. For the second set, our script finds the mean squared velocity at each energy in bins of 0.005 meV, on up to eight randomly shifted k-meshes.", "BoltzTraP2 interpolated the bands from 331 k-points that symmetry leaves distinct, and misses further points near the edges by about 1 meV. The crystal's lattice planes lie up to 15.5 Å apart, so each k-point near a band edge was put on a line of 16 across the zone, at right angles to those planes. As a check, the sums were repeated with lines of half as many, and with a Fourier series that is smoother from one line to the next, each time with other random shifts. That changes the given tables of Seebeck coefficients and conductivities by 2% or less, with a coefficient's size taken as at least 86 μV/K and at most 500.", "The highest power factor is sought among the dopings of 10¹⁷ to 10²¹ per cm³ that give the coefficient the carriers' own sign, and leave the Fermi level within 0.5 eV of the gap. At 900 K it is still rising at one of those limits. At 300 K its coefficient is under 100 μV/K in size, so the carriers' own conduction of heat would leave a poor thermoelectric."]}, "run_times": {"this_property": ["r²SCAN single point, 2 runs (10 atoms): 4 s (25 k-points) and 25 s (144 k-points) on 4 vCPUs.", "r²SCAN single point with band energies, 4 runs (10 atoms, 25 k-points): from 5 s (bands at 4 k-points) to 11 s (bands at 49 k-points) on 4 vCPUs, summing to 29 s.", "r²SCAN+SOC single point with band energies, 6 runs (10 atoms, 25 k-points): from 22 s (bands at 61 k-points) to 3.8 min (bands at 82 k-points) on 16 vCPUs, summing to 11 min.", "r²SCAN+SOC single point with band energies (10 atoms, 25 k-points, bands at 6 k-points): 14 s on 4 vCPUs (AMD EPYC 9R45).", "Gaussian-process model of a hybrid's correction to the bands, 3 runs: 2 s each on 4 vCPUs (Intel Xeon), summing to 6 s.", "HSE06+SOC single point with band energies, 3 runs (10 atoms, 25 k-points, light settings): from 2.2 min (bands at 12 k-points) to 5.1 min (bands at 9 k-points) on 32 vCPUs (AMD EPYC), summing to 10 min.", "BoltzTraP2, band interpolation and Boltzmann transport, 3 runs (10 atoms, 22 bands): from 37 s (181 irreducible k-points) to 40 s (331 irreducible k-points) on 4 vCPUs (AMD EPYC), summing to 1.9 min.", "Together these used 8.6 vCPU-hours."]}}